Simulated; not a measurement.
{"formula": "LiGa(SeO4)2", "space_group": "C2/m", "property": "electric field gradients and quadrupole couplings", "method": {"name": "r²SCAN", "program": "dft", "known_error": "In our tests on 74 crystals, 83 quadrupole couplings of various elements lay typically 10% from the measured ones, and within 25% four times in five, though small ones can be far off."}, "notes": ["The gradients are for atoms at rest. Vzz is the tensor's principal value of largest size. A coupling is the size of eQVzz/h, for the isotope's tabulated quadrupole moment Q (Stone, IAEA, INDC(NDS)-0833, 2021). A site's number counts its element's sites in the structure's order.", "The remaining notes are on the crystal's structure and ground state.", "The gap in r²SCAN is typically 20 to 30% too narrow, by our tests."], "structure": {"cell": {"a": 8.071, "b": 5.388, "c": 6.548, "beta": 92.1}, "sites": [["Li", "2a", 0, 0, 0], ["Ga", "2c", 0, 0, 0.5], ["Se", "4i", 0.3479, 0, 0.2627], ["O", "4i", 0.2437, 0, 0.05], ["O", "4i", 0.2368, 0, 0.4697], ["O", "8j", 0.0279, 0.2519, 0.7236]], "relaxed_in": "r²SCAN", "starting_structure": "a calculated one, made by putting other elements into a structure from the Materials Project or the Crystallography Open Database and relaxing it with the learned potential PET-OMat"}, "values": {"sites": {"Li": {"Vzz_1e21_V_per_m2": -0.171, "asymmetry": 0.07, "isotope": "7Li", "quadrupole_coupling_size_MHz": 0.165, "highest_NQR_line_MHz": 0.083}, "Ga": {"Vzz_1e21_V_per_m2": -3.43, "asymmetry": 0.35, "Vzz_axis": "towards a neighbouring O", "isotope": "69Ga", "quadrupole_coupling_size_MHz": 14.2, "highest_NQR_line_MHz": 7.23}, "Se": {"Vzz_1e21_V_per_m2": -6.36, "asymmetry": 0.38}, "O1": {"Vzz_1e21_V_per_m2": 18.6, "asymmetry": 0.17, "isotope": "17O", "quadrupole_coupling_size_MHz": 11.5, "highest_NQR_line_MHz": 3.43}, "O2": {"Vzz_1e21_V_per_m2": 18.0, "asymmetry": 0.38, "isotope": "17O", "quadrupole_coupling_size_MHz": 11.1, "highest_NQR_line_MHz": 3.24}, "O3": {"Vzz_1e21_V_per_m2": 17.7, "asymmetry": 0.33, "isotope": "17O", "quadrupole_coupling_size_MHz": 11.0, "highest_NQR_line_MHz": 3.23}}}, "ground_state": {"method": "r²SCAN", "program": "dft", "energy_above_hull_meV_per_atom": 2, "magnetic_order": "none"}, "notes_on_the_results": {"notes": ["By Löwdin's projections, Ga's p orbital along the axis of Vzz holds 0.42 electrons, and the two across it 0.42 each on average. These counts move charge from anions to cations, so they compare only between sites with like neighbours, and to about 0.03 electron. In our tests an imbalance of under 0.2 electron followed the gradient poorly."]}, "run_times": {"this_property": ["r²SCAN single point with electric field gradients (12 atoms, 288 k-points): 29 s on 4 vCPUs (Intel Xeon).", "r²SCAN single point (12 atoms, 288 k-points): 36 s on 4 vCPUs (Intel Xeon).", "Together these used 4.3 vCPU-minutes."]}}